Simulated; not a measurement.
{"material": "amorphous TiO₂", "defect": "Pd in place of Ti", "method": "These results are calculated by density functional theory, in the hybrid HSE06 unless a key names another functional. The film is modelled by 6 periodic cells, with no surface, which were chosen from 8 for a low energy and a wide gap. First the learned potential PET-MAD-S 1.6 quenched them from the melt at about 50 K/ps, with springs to keep hot anions from pairing. r²SCAN then aged each by keeping whichever of over 100 local disturbances lowered it, and r²SCAN+rVV10 relaxed it to zero stress. Plain r²SCAN then relaxed its atoms once more. Each site is a random Ti atom of a cell. The film only relaxes about the defect, and isn't melted or annealed with it, so an impurity that was there during growth may be bonded otherwise. Our plane-wave PAW DFT code relaxed each charge at fixed volume and spin, first in r²SCAN (500 eV) from distorted starts and from the neighbouring charges' structures, and then in HSE06 (450 eV) from the best of those, and at some sites also from the bond that two holes make in the cell with nothing added, at Γ. Spin–orbit coupling and zero-point motion are left out. Charged cells have Kumagai and Oba's correction, and vertical levels that of Gake et al., both in our own code, with the film's dielectric constants from perturbation theory in r²SCAN, at Γ in one to three of its cells. A carrier that is trapped away from the defect gets a point charge of its own, even in a neutral cell. Where such a neutral has one pair and no spin, the defect's point charge is shifted by the dipole of the ions' moves. With a distant carrier the correction is rough, and can be off by more than the error stated below.", "known_error": "In our tests, mostly on vacancies, H and main-group guests in oxides and nitrides, a site's thermodynamic level in HSE06 moved by 0.05 eV in VASP at the same structures (root mean square), by 0.2 in a cell four times as large, and by 0.2 with 60% more starts, which moved a mean of six sites by 0.1. Most hardly moved, and a few by 1 eV or more. Those starts moved HSE06's vertical levels by 0.4 eV, and formation energies in both HSE06 and r²SCAN by 0.2, apart from two sites in Si₃N₄. Where we compared them, HSE06's gaps of such cells lay from about 1.5 eV under measured ones (SiO₂ and AlN) to about 1 over (Nb₂O₅), so whether a level near an edge is in a real film's gap isn't settled.", "check_against_measurements": "In HSE06, eleven vertical levels in amorphous oxides were 0.9 eV from measured absorption, photoemission and detrapping energies (root mean square), which misses our bar of 0.6, though an absorption also has the attraction that these leave out. The error in a change was 1.2 eV, against 2.1 for predicting none. HSE06's thermodynamic levels in two silicate glasses failed against redox potentials in melts: under 80% of pairs were in order, and changes were worse than predicting none. A melt compensates each charge and these cells don't, and the errors follow the defect's charge, by about 1 eV for each unit.", "definitions": "A level is the Fermi level at which two relaxed charges are equal in energy, whatever barrier lies between them. A vertical level keeps the atoms of its first charge, and has no attraction between electron and hole. Each method's edges are its own highest filled and lowest empty levels of the same cell with nothing added. They can be tail states, and they and the film's own traps can lie on the miscoordinated atoms that a fast quench leaves. U is the level at which a charge gains an electron less that at which it loses one. It is given only at sites where every carrier is on or beside the defect, and the spin on the Pd changes in both steps with no bond between anions made or broken, so its mean needn't be the difference of the mean levels. A carrier counts as spread if under about half of it lies in a sphere of 15 atoms' volume. So small a cell can't hold a shallow, hydrogen-like state. A state with no unpaired electron is spin-restricted. Each method has its own state of each charge, which is the lowest that it found before any correction, except that one with a spread carrier has to be 0.7 eV lower to count, and one with a carrier trapped elsewhere 0.5 eV. Charges that weren't tried can be lower, as the film itself can trap further carriers. A bond is any contact within 0.45 Å of the covalent radii's sum that no third atom bridges at over 80°. But two cations, or two anions, that have two N or O neighbours in common count as bonded only if they share a filled orbital near the gap. Formation energies have the Fermi level at the method's own valence edge, and exchange atoms with fcc Pd and ω-Ti. They leave out what the glass itself gained, where undoing the defect shows a gain. If the Pd held all the change, its formal valence would be the charge plus 4. An atom's spin or share is that in its Voronoi cell. Where a state lists contacts between the film's cations, two that have an N or O neighbour in common appear only if they share a filled orbital near the gap. A real bond can be missing from that list.", "charges_tried": ["+1", "0", "−1", "−2", "−3", "−4"], "site": "3 of 6", "place_angstrom": [6.15, 4.94, 6.49], "bonds_of_the_Ti_that_was_there_in_r2scan": "O at 1.78, O at 1.89, O at 1.90, O at 1.91, O at 2.06 Å", "the_host_cells_atoms_by_number_of_bonds_in_r2scan": {"O": {"2": 15, "3": 51, "4": 6}, "Ti": {"5": 11, "6": 23, "7": 2}}, "structure_before_relaxing_made_from_the_r2scan_host": {"lattice_angstrom": [[10.487, 0.106, 0.014], [0.114, 10.981, 0.241], [0.017, 0.239, 10.713]], "positions_angstrom": {"O1": [6.76, 10.45, 10.22], "O2": [5.53, 4.83, 2.28], "O3": [4.77, 5.55, 10.15], "O4": [4.25, 8.07, 8.54], "O5": [6.57, 1.28, 1.33], "O6": [2.35, 3.66, 6.35], "O7": [2.44, 10.53, 4.53], "O8": [7.01, 5.62, 9.1], "O9": [0.89, 9.74, 0.11], "O10": [2.96, 9.18, 2.09], "O11": [5.14, 6.14, 7.32], "O12": [2.54, 11.28, 7.85], "O13": [1.26, 11.02, 2.43], "O14": [10.51, 5.24, 1.99], "O15": [5.25, 8.4, 5.93], "O16": [8.03, 5.24, 6.68], "O17": [10.33, 3.77, 10.89], "O18": [1.51, 1.32, -0.18], "O19": [10.34, 4.93, 7.31], "O20": [3.52, 6.74, 1.22], "O21": [10.3, 7.32, 6.8], "O22": [0.78, 2.41, 7.95], "O23": [7.03, 9.34, 4.1], "O24": [3.74, 6.77, 4.85], "O25": [6.07, 3.58, 7.82], "O26": [4.7, 3.18, 0.64], "O27": [0.74, 2.7, 3.22], "O28": [9.84, 6.08, 9.46], "O29": [2.83, 9.12, 6.83], "O30": [0.33, 7.08, 0.6], "O31": [8.21, 10.33, 1.95], "O32": [8.21, 3.77, 2.57], "O33": [4.35, 1.87, 6.59], "O34": [9.52, 1.55, 1.7], "O35": [2.28, 6.34, 6.64], "O36": [9.49, 0.78, 10.05], "O37": [1.32, 7.17, 3.48], "O38": [3.7, 0.89, 0.93], "O39": [1.83, 5.41, 9.43], "O40": [3.73, 10.24, 10.18], "O41": [3.15, 4.97, 3.31], "O42": [10.23, 10.97, 6.58], "O43": [1.46, 1.49, 5.5], "O44": [0.58, 9.13, 5.17], "O45": [6.75, 1.93, 5.93], "O46": [3.51, 2.12, 3.72], "O47": [2.32, 4.02, 0.86], "O48": [6.95, 8.31, 8.52], "O49": [8.75, 9.08, 10.48], "O50": [0.47, 4.95, 4.96], "O51": [6.54, 6.06, 4.81], "O52": [5.69, 9.83, 1.75], "O53": [7.14, 3.56, 0.11], "O54": [5.52, 7.39, 3.0], "O55": [8.14, 7.61, 2.1], "O56": [1.34, 7.93, 8.83], "O57": [5.59, 1.83, 9.49], "O58": [9.43, 2.62, 5.8], "O59": [5.1, 4.12, 5.14], "O60": [5.49, 11.17, 4.68], "O61": [5.88, 7.73, 0.26], "O62": [5.42, 10.62, 7.65], "O63": [3.34, 3.02, 9.01], "O64": [6.24, 2.22, 3.41], "O65": [7.73, 0.83, 7.91], "O66": [9.6, 9.26, 8.29], "O67": [8.37, 7.79, 5.57], "O68": [8.86, 3.25, 8.81], "O69": [8.22, 0.63, 4.18], "O70": [10.38, 9.05, 2.5], "O71": [9.11, 6.4, 3.88], "O72": [7.87, 10.01, 6.6], "Ti73": [10.1, 7.09, 2.41], "Ti74": [6.88, 0.27, 3.06], "Ti75": [0.61, 5.41, 10.81], "Ti76": [2.98, 2.71, 10.76], "Ti77": [8.49, 1.1, 5.98], "Ti78": [5.48, 0.38, 0.22], "Ti79": [4.95, 5.67, 3.89], "Ti80": [7.42, 7.51, 3.91], "Ti81": [9.43, 6.11, 5.74], "Ti82": [3.8, 7.49, 6.71], "Ti83": [4.58, 8.16, 1.65], "Ti84": [1.9, 1.37, 3.67], "Ti85": [1.07, 6.27, 8.04], "Ti86": [3.83, 9.94, 8.34], "Ti87": [7.85, 9.9, 8.75], "Ti88": [0.51, 3.39, 6.18], "Ti89": [2.47, 10.56, 0.81], "Ti90": [1.44, 9.22, 3.44], "Ti91": [6.04, 1.59, 7.64], "Ti92": [1.59, 10.61, 6.23], "Ti93": [5.01, 2.14, 4.78], "Ti94": [0.11, 8.61, 9.93], "Ti95": [5.8, 7.1, 9.22], "Ti96": [2.7, 2.28, 7.46], "Ti97": [3.92, 4.97, 1.14], "Ti98": [9.79, -0.08, 1.13], "Ti99": [6.17, 9.84, 5.77], "Ti100": [9.58, 9.05, 6.4], "Ti101": [9.91, 3.35, 2.09], "Ti102": [5.78, 3.96, 9.72], "Ti103": [6.61, 3.27, 1.87], "Ti104": [2.11, 5.84, 4.5], "Ti105": [8.69, 4.97, 8.52], "Ti106": [7.34, 8.94, 0.95], "Ti107": [10.29, 2.3, 9.58], "Pd108": [6.15, 4.94, 6.49]}}, "gap_in_hse06_ev": 4.27, "gap_in_r2scan_ev": 3.01, "levels": [{"charges": "+1/0", "above_valence_edge_in_hse06_ev": 1.71, "below_conduction_edge_in_hse06_ev": 2.56, "above_valence_edge_in_r2scan_ev": 0.4, "notes_on_hse06": ["Here a carrier lies mainly on the film's atoms beyond the defect's first neighbours at charge +1, in a trap that the film has anyway or that the defect made."]}, {"charges": "0/−1", "above_valence_edge_in_hse06_ev": 1.38, "below_conduction_edge_in_hse06_ev": 2.89, "above_valence_edge_in_r2scan_ev": 0.94}, {"charges": "−1/−2", "above_valence_edge_in_hse06_ev": 2.06, "below_conduction_edge_in_hse06_ev": 2.21, "above_valence_edge_in_r2scan_ev": 1.51}, {"charges": "−2/−3", "above_valence_edge_in_hse06_ev": 3.5, "below_conduction_edge_in_hse06_ev": 0.77, "above_valence_edge_in_r2scan_ev": 2.77}, {"charges": "−3/−4", "above_valence_edge_in_hse06_ev": 3.34, "below_conduction_edge_in_hse06_ev": 0.93, "above_valence_edge_in_r2scan_ev": 2.49}, {"charges": "+1/−1", "above_valence_edge_in_hse06_ev": 1.54, "below_conduction_edge_in_hse06_ev": 2.73, "above_valence_edge_in_r2scan_ev": 0.67, "notes_on_hse06": ["Here a carrier lies mainly on the film's atoms beyond the defect's first neighbours at charge +1, in a trap that the film has anyway or that the defect made."]}, {"charges": "−2/−4", "above_valence_edge_in_hse06_ev": 3.42, "below_conduction_edge_in_hse06_ev": 0.85, "above_valence_edge_in_r2scan_ev": 2.63}], "vertical_levels": [{"from_charge": "0", "to_charge": "−1", "above_valence_edge_in_hse06_ev": 2.63, "below_conduction_edge_in_hse06_ev": 1.64}, {"from_charge": "−1", "to_charge": "0", "above_valence_edge_in_hse06_ev": 0.26, "below_conduction_edge_in_hse06_ev": 4.01}, {"from_charge": "−1", "to_charge": "−2", "above_valence_edge_in_hse06_ev": 3.09, "below_conduction_edge_in_hse06_ev": 1.18}, {"from_charge": "−2", "to_charge": "−1", "above_valence_edge_in_hse06_ev": 1.04, "below_conduction_edge_in_hse06_ev": 3.22}, {"from_charge": "−3", "to_charge": "−2", "above_valence_edge_in_hse06_ev": 1.96, "below_conduction_edge_in_hse06_ev": 2.31}, {"from_charge": "−4", "to_charge": "−3", "above_valence_edge_in_hse06_ev": 1.83, "below_conduction_edge_in_hse06_ev": 2.43}], "u_by_charge_in_hse06_ev": {"−1": 0.68, "−2": 1.44, "−3": -0.16}, "states_in_hse06": [{"charge": "+1", "unpaired_electrons": 1, "carriers": "some trapped elsewhere in the film", "lowest_of_the_charges_tried_at_fermi_levels": "below 1.54 eV", "formation_energy_in_r2scan_ev": 9.44, "correction_included_in_hse06_ev": 0.15, "bonds_of_the_added_Pd": "O at 1.96, O at 1.96, O at 1.99, O at 2.02, O at 2.16 Å", "new_bonds_between_anions": ["O34–O36 at 1.43 Å"], "atoms_with_most_spin": [{"atom": "Pd108", "spin": 0.66}, {"atom": "O11", "spin": 0.2, "from_the_added_atom_angstrom": 2.2, "bonds": "Ti at 1.87, Ti at 1.99, Pd at 2.16 Å"}], "trapped_pairs": [{"what": "two holes, in a new bond", "mainly_on": [{"atom": "O34", "from_the_added_atom_angstrom": 6.9, "bonds": "O at 1.43, Ti at 1.93, Ti at 2.19 Å"}, {"atom": "O36", "from_the_added_atom_angstrom": 6.2, "bonds": "O at 1.43, Ti at 1.96, Ti at 2.05 Å"}]}], "other_minima": [{"uncorrected_energy_over_this_in_hse06_ev": 0.81, "unpaired_electrons": 1}, {"uncorrected_energy_over_this_in_hse06_ev": 0.85, "unpaired_electrons": 1, "carriers": "on or beside the defect"}, {"uncorrected_energy_over_this_in_hse06_ev": 1.07, "unpaired_electrons": 1, "carriers": "on or beside the defect"}, {"uncorrected_energy_over_this_in_hse06_ev": 1.09, "unpaired_electrons": 1}, {"uncorrected_energy_over_this_in_hse06_ev": 1.28, "unpaired_electrons": 3, "carriers": "on or beside the defect"}, {"uncorrected_energy_over_this_in_hse06_ev": 1.39, "unpaired_electrons": 3}], "unpaired_electrons_tried_in_either_method": [1, 3, 5], "starts": {"HSE06": 10, "r²SCAN": 22}, "largest_force_ev_per_angstrom": 0.012, "relaxed_positions_of_atoms_that_moved_over_0.15_angstrom": {"O9": [0.72, 9.8, 0.05], "O13": [1.09, 10.92, 2.42], "O16": [8.14, 5.47, 6.86], "O17": [10.42, 3.96, 10.73], "O19": [10.44, 5.02, 7.39], "O27": [0.62, 2.53, 2.93], "O28": [9.94, 6.34, 9.46], "O32": [8.26, 3.59, 2.49], "O34": [9.54, 1.46, 1.1], "O36": [9.2, 1.2, 10.52], "O39": [1.93, 5.6, 9.44], "O40": [3.5, 10.22, 10.05], "O43": [1.33, 1.43, 5.32], "O49": [8.8, 9.33, 10.61], "O51": [6.59, 5.96, 4.7], "O56": [1.34, 8.09, 8.79], "O59": [4.96, 4.09, 5.09], "Ti75": [0.77, 5.58, 10.79], "Ti82": [3.96, 7.39, 6.72], "Ti98": [9.78, -0.45, 1.18], "Ti101": [9.93, 3.46, 1.91], "Ti105": [8.76, 5.12, 8.61], "Ti107": [10.34, 2.48, 9.56], "Pd108": [6.39, 4.81, 6.28]}}, {"charge": "0", "unpaired_electrons": 0, "carriers": "on or beside the defect", "formation_energy_in_r2scan_ev": 9.84, "bonds_of_the_added_Pd": "O at 1.92, O at 1.94, O at 1.95, O at 1.96, O at 1.98 Å", "other_minima": [{"uncorrected_energy_over_this_in_hse06_ev": 0.2, "unpaired_electrons": 0, "carriers": "some trapped elsewhere in the film"}, {"uncorrected_energy_over_this_in_hse06_ev": 0.42, "unpaired_electrons": 2}, {"uncorrected_energy_over_this_in_hse06_ev": 0.7, "unpaired_electrons": 2, "carriers": "some trapped elsewhere in the film"}], "unpaired_electrons_tried_in_either_method": [0, 2, 4], "starts": {"HSE06": 4, "r²SCAN": 20}, "largest_force_ev_per_angstrom": 0.015, "relaxed_positions_of_atoms_that_moved_over_0.15_angstrom": {"O4": [4.31, 7.95, 8.45], "O16": [8.08, 5.37, 6.84], "O38": [3.73, 0.82, 0.79], "O40": [3.58, 10.1, 10.08], "O51": [6.54, 5.92, 4.71], "O59": [4.88, 4.13, 5.13], "Pd108": [6.3, 4.81, 6.3]}}, {"charge": "−1", "unpaired_electrons": 1, "carriers": "on or beside the defect", "lowest_of_the_charges_tried_at_fermi_levels": "above 1.54 eV and below 2.06 eV", "formation_energy_in_r2scan_ev": 10.78, "correction_included_in_hse06_ev": -0.03, "bonds_of_the_added_Pd": "O at 1.95, O at 1.96, O at 1.99, O at 2.02, O at 2.17 Å", "atoms_with_most_spin": [{"atom": "Pd108", "spin": 0.65}, {"atom": "O11", "spin": 0.2, "from_the_added_atom_angstrom": 2.2, "bonds": "Ti at 1.87, Ti at 1.99, Pd at 2.17 Å"}], "unpaired_electrons_tried_in_either_method": [1, 3], "starts": {"HSE06": 2, "r²SCAN": 12}, "largest_force_ev_per_angstrom": 0.024, "relaxed_positions_of_atoms_that_moved_over_0.15_angstrom": {"O16": [8.12, 5.4, 6.82], "O40": [3.59, 10.21, 10.11], "O51": [6.58, 5.94, 4.68], "O59": [4.94, 4.08, 5.06], "Ti82": [3.92, 7.4, 6.74], "Pd108": [6.36, 4.79, 6.26]}}, {"charge": "−2", "unpaired_electrons": 0, "carriers": "on or beside the defect", "lowest_of_the_charges_tried_at_fermi_levels": "above 2.06 eV and below 3.42 eV", "formation_energy_in_r2scan_ev": 12.29, "correction_included_in_hse06_ev": 0.05, "bonds_of_the_added_Pd": "O at 1.94, O at 1.98, O at 2.00, O at 2.08 Å", "other_minima": [{"uncorrected_energy_over_this_in_hse06_ev": 0.53, "unpaired_electrons": 2}], "unpaired_electrons_tried_in_either_method": [0, 2], "starts": {"HSE06": 3, "r²SCAN": 14}, "largest_force_ev_per_angstrom": 0.017, "relaxed_positions_of_atoms_that_moved_over_0.15_angstrom": {"O4": [4.21, 8.2, 8.63], "O11": [5.03, 6.25, 7.57], "O16": [8.15, 5.43, 6.79], "O24": [3.78, 6.64, 4.94], "O25": [6.21, 3.51, 7.84], "O45": [6.73, 1.78, 5.9], "O51": [6.67, 5.91, 4.6], "O59": [4.99, 4.01, 4.99], "Ti82": [3.9, 7.41, 6.82], "Pd108": [6.49, 4.67, 6.13]}}, {"charge": "−3", "unpaired_electrons": 1, "carriers": "on or beside the defect", "formation_energy_in_r2scan_ev": 15.06, "correction_included_in_hse06_ev": 0.14, "bonds_of_the_added_Pd": "O at 2.05, O at 2.09, O at 2.24, O at 2.49 Å", "atoms_with_most_spin": [{"atom": "Pd108", "spin": 0.76}], "other_minima": [{"uncorrected_energy_over_this_in_hse06_ev": 0.8, "unpaired_electrons": 3, "carriers": "some trapped elsewhere in the film"}, {"uncorrected_energy_over_this_in_hse06_ev": 0.85, "unpaired_electrons": 1}], "unpaired_electrons_tried_in_either_method": [1, 3], "starts": {"HSE06": 3, "r²SCAN": 19}, "largest_force_ev_per_angstrom": 0.023, "relaxed_positions_of_atoms_that_moved_over_0.15_angstrom": {"O6": [2.32, 3.57, 6.22], "O8": [7.17, 5.66, 9.16], "O9": [0.71, 9.84, 0.19], "O10": [2.82, 9.17, 2.0], "O11": [5.27, 6.28, 7.44], "O15": [5.16, 8.4, 5.77], "O16": [8.26, 5.39, 6.65], "O18": [1.61, 1.31, -0.35], "O19": [10.53, 5.01, 7.35], "O20": [3.39, 6.66, 0.89], "O21": [10.5, 7.43, 6.83], "O24": [3.54, 6.41, 4.98], "O25": [6.22, 3.34, 8.14], "O26": [4.88, 3.18, 0.43], "O34": [9.43, 1.58, 1.87], "O35": [2.53, 6.27, 7.18], "O36": [9.48, 0.97, 10.17], "O39": [1.8, 5.54, 9.7], "O40": [3.49, 10.11, 10.16], "O41": [3.15, 5.04, 2.95], "O45": [6.72, 1.78, 5.96], "O47": [2.51, 3.77, 0.8], "O51": [6.59, 6.17, 4.43], "O53": [7.34, 3.53, 0.21], "O54": [4.96, 7.35, 2.91], "O56": [1.32, 8.06, 8.97], "O57": [4.99, 1.35, 9.39], "O59": [4.9, 3.98, 4.79], "O62": [5.36, 10.53, 7.52], "O63": [3.25, 3.21, 8.87], "O68": [9.0, 3.33, 8.77], "O71": [9.27, 6.51, 3.92], "Ti76": [3.22, 2.62, 10.58], "Ti80": [7.61, 7.56, 3.96], "Ti81": [9.63, 6.2, 5.79], "Ti82": [3.98, 7.34, 6.82], "Ti83": [4.36, 8.08, 1.48], "Ti85": [1.14, 6.38, 8.19], "Ti95": [5.77, 7.06, 9.07], "Ti102": [6.07, 4.17, 9.75], "Ti104": [2.06, 5.76, 4.14], "Ti106": [7.2, 8.87, 0.92], "Pd108": [6.51, 4.56, 5.99]}}, {"charge": "−4", "unpaired_electrons": 0, "carriers": "on or beside the defect", "lowest_of_the_charges_tried_at_fermi_levels": "above 3.42 eV", "formation_energy_in_r2scan_ev": 17.54, "correction_included_in_hse06_ev": 0.06, "bonds_of_the_added_Pd": "O at 1.99, O at 2.04, Ti at 2.85 Å", "other_minima": [{"uncorrected_energy_over_this_in_hse06_ev": 0.26, "unpaired_electrons": 0}, {"uncorrected_energy_over_this_in_hse06_ev": 0.31, "unpaired_electrons": 2, "carriers": "some trapped elsewhere in the film"}, {"uncorrected_energy_over_this_in_hse06_ev": 0.4, "unpaired_electrons": 0}], "unpaired_electrons_tried_in_either_method": [0, 2], "starts": {"HSE06": 5, "r²SCAN": 13}, "largest_force_ev_per_angstrom": 0.014, "relaxed_positions_of_atoms_that_moved_over_0.15_angstrom": {"O2": [5.42, 4.36, 2.1], "O6": [2.37, 3.75, 6.12], "O9": [0.65, 9.81, 0.19], "O11": [5.27, 6.29, 7.43], "O14": [10.83, 5.23, 1.92], "O15": [5.19, 8.41, 5.71], "O16": [7.85, 5.38, 6.58], "O18": [1.58, 1.3, -0.38], "O20": [3.47, 6.63, 1.33], "O22": [0.78, 2.51, 7.82], "O24": [4.12, 6.21, 5.29], "O25": [6.12, 3.16, 8.22], "O26": [5.02, 2.5, -0.07], "O27": [0.91, 2.73, 3.23], "O28": [9.75, 6.12, 9.34], "O32": [8.38, 4.06, 2.57], "O34": [9.45, 1.68, 1.88], "O35": [2.29, 6.48, 6.78], "O36": [9.49, 1.04, 10.19], "O37": [1.54, 7.32, 3.47], "O40": [3.32, 9.89, 10.23], "O41": [2.97, 4.81, 3.44], "O45": [6.64, 1.52, 5.96], "O47": [2.73, 3.72, 0.87], "O50": [0.61, 5.12, 4.98], "O51": [6.76, 6.04, 4.35], "O52": [5.62, 9.95, 1.63], "O53": [7.32, 3.62, 0.23], "O54": [5.48, 7.68, 2.92], "O55": [7.97, 7.69, 1.95], "O57": [4.64, 0.82, 9.06], "O58": [9.31, 2.54, 6.13], "O59": [5.41, 3.86, 5.33], "O60": [5.52, 11.13, 4.49], "O62": [5.43, 10.43, 7.42], "O63": [3.19, 3.14, 8.76], "O64": [6.56, 2.22, 3.54], "O67": [8.43, 7.81, 5.41], "O69": [8.33, 0.54, 4.27], "O71": [9.28, 6.51, 3.7], "Ti73": [10.54, 7.07, 2.53], "Ti75": [0.42, 5.49, 10.7], "Ti76": [3.17, 2.59, 10.52], "Ti77": [8.44, 0.89, 6.11], "Ti79": [5.86, 5.49, 5.77], "Ti80": [7.4, 7.6, 3.66], "Ti81": [9.33, 6.08, 5.57], "Ti85": [0.97, 6.39, 8.05], "Ti86": [3.86, 10.09, 8.42], "Ti88": [0.38, 3.41, 6.07], "Ti91": [5.89, 1.45, 7.71], "Ti93": [5.17, 2.11, 4.78], "Ti94": [-0.05, 8.68, 9.98], "Ti97": [3.72, 4.94, 1.83], "Ti98": [9.77, 0.07, 1.22], "Ti101": [10.07, 3.43, 2.16], "Ti102": [5.99, 4.15, 9.78], "Ti103": [6.8, 3.24, 1.91], "Ti104": [2.46, 5.27, 5.09], "Ti105": [8.62, 4.99, 8.3], "Ti106": [7.18, 8.99, 0.91], "Pd108": [8.68, 3.51, 4.51]}}]}